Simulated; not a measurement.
{"formula": "V2WMo5", "space_group": "I4/mmm", "property": "Bader charges", "method": {"name": "r²SCAN, with Bader's analysis of the density", "program": "our DFT code", "known_error": "In our tests on over 100 crystals, our DFT code's and VASP's mean charges of an element differed by 0.01 e in the median, and by about 0.3 e at most, in perchlorates, where our DFT code's match a calculation with all the electrons."}, "notes": ["Sites are numbered by element in the order of the structure's list, and are given only where an element's atoms differ by 0.05 e or more.", "A Bader charge is not an oxidation state: in a salt it's usually smaller, and in an alloy it also counts how the atoms share the space.", "Our own script averages the atoms' charges, and gives any maximum of the density on a bond between two like atoms of a non-metal or metalloid to those atoms.", "Electrons between the atoms, as in an electride, count as an atom's unless the density has a maximum there.", "The values leave out spin–orbit coupling."], "values": {"mean_charges_e": {"V": 0.75, "W": -0.31, "Mo": -0.24}, "charges_of_unlike_sites_e": {"Mo1": -0.09, "Mo2": -0.28}, "mean_basin_volumes_Å3": {"V": 10.8, "W": 17.0, "Mo": 16.4}}, "structure": {"cell": {"a": 6.218, "c": 6.229}, "sites": [["V", "4c", 0, 0.5, 0], ["W", "2a", 0, 0, 0], ["Mo", "2b", 0, 0, 0.5], ["Mo", "8f", 0.25, 0.25, 0.25]], "relaxed_in": "r²SCAN", "starting_structure": "a calculated one from the Alexandria database"}, "ground_state": {"method": "r²SCAN", "program": "our DFT code", "energy_above_hull_meV_per_atom": 5, "magnetic_order": "none"}, "run_times": {"this_property": ["Our DFT code, r²SCAN single point with Bader charges (8 atoms, 9×9×9 k-mesh): 28 s on 4 vCPUs (AMD EPYC)."]}}